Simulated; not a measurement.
{"formula": "Sc6AsS4", "space_group": "Cmcm", "property": "surface energy and work function", "of": {"face": "(1 3 0)", "termination": "half a plane of ScAs, with Sc at 0.39 Å beneath it as cut"}, "method": {"name": "r²SCAN on a slab", "program": "dft", "known_error": "In our r²SCAN tests, work functions were 0.2 eV too low on average and up to 0.7 (37 faces of 16 crystals), and five elements' mean surface energies within 21% of measurement; compounds' are untested."}, "notes": ["The surface stress is rough: in our test on one face of a metal, it went from 0.8 to 1.9 N/m with the mesh and the thickness.", "The cut leaves half of one plane on each side, and a face that ends in a whole plane can have very different values.", "The slab is bare and stoichiometric. A learned potential (PET-OMat) chose its cut and starting positions, from which r²SCAN relaxed it. A reconstruction may have been missed, and no other thickness was tried."], "structure": {"cell": {"a": 3.679, "b": 12.037, "c": 18.433}, "sites": [["Sc", "4a", 0, 0, 0], ["Sc", "4c", 0, 0.1661, 0.25], ["Sc", "8f", 0, 0.2726, 0.5921], ["Sc", "8f", 0, 0.4494, 0.1648], ["As", "4c", 0, 0.8287, 0.25], ["S", "8f", 0, 0.0862, 0.1258], ["S", "8f", 0, 0.3595, 0.0398]], "relaxed_in": "r²SCAN", "starting_structure": "a calculated one from the Alexandria database", "slab": {"atoms": 88, "thickness_A": 10.8, "surface_cell": {"a": 8.17, "b": 18.43, "gamma": 90.0}}}, "values": {"surface_energy_J_per_m2": 0.79, "work_function_eV": 3.0, "tensile_surface_stress_averaged_over_directions_N_per_m": 1.6, "outer_atoms_move_out_from_slab_middle_A": {"As": 0.01, "Sc": -0.28}}, "ground_state": {"method": "r²SCAN", "program": "dft", "energy_above_hull_meV_per_atom": 13, "magnetic_order": "none"}, "notes_on_the_results": {"notes": ["The cut breaks 23.9 Sc–Sc (3.51 to 3.69 Å), 10.6 Sc–S (2.57 to 2.62 Å) and 4.0 Sc–As (2.69 to 2.82 Å) bonds per nm², for the two new faces together."]}, "run_times": {"this_property": ["The learned potential PET-OMat, first guess at the structure, which DFT may not use (22 atoms): 10 s on 4 vCPUs (AMD EPYC).", "The learned potential PET-OMat, screening and relaxations of candidate slabs, 4 runs: from 8 s (at most 112 atoms) to 4.1 min (at most 112 atoms, 13 faces) on 16 vCPUs (AMD EPYC), summing to 5.9 min.", "r²SCAN relaxation in a fixed cell, 5 runs (cell with vacuum): from 43 s (22 atoms, 60 k-points, 6 steps) to 6.1 min (132 atoms, 6 k-points, 7 steps) on 16 vCPUs, summing to 12 min.", "r²SCAN single point, 9 runs: from 37 s (22 atoms, 540 k-points) to 3.2 min (44 atoms, 75 k-points, cell with vacuum) on 16 vCPUs, summing to 18 min.", "r²SCAN single point (22 atoms, 504 k-points): 4.0 min on 4 vCPUs (Intel Xeon Platinum 8488C).", "Together these used 9.8 vCPU-hours.", "These runs were for 5 cuts of its faces together."]}}